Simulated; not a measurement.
{"material": "amorphous Al₀.₉Y₀.₁O₁.₅ on GaN", "family": "amorphous insulators on GaN and silicon carbide", "design": {"channel": "GaN", "host": "Al", "guest": "Y", "share": 0.1, "nitrogen": 0}, "what": "one periodic stack of amorphous Al₀.₉Y₀.₁O₁.₅ and GaN(0001), with two interfaces", "formula": "Al45Ga120Y5H18N120O84", "method": "Quenched from the melt with the learned potential PET-MAD, and partly relaxed in r²SCAN with the channel's inner planes held. The barriers use this stack's line-up, HSE06 edges for the channel, and dielectric-dependent PBE0 edges for the vibrating glass. The channel is two mirrored halves, whose backs are capped with hydrogen and face each other across a gap.", "check_against_measurements": {"summary": "Barriers for holes were compared with 18 photoemission values from three groups, mostly of simple oxides on GaN. A change of insulator within one group's values was 0.63 eV off, against 1.03 eV for predicting no change, but among the metal oxides alone it was hardly better than predicting no change. Barriers for electrons failed the same check (1.6 eV off, no better than no change), and oxynitrides, the interface's own dipole and the other properties are unchecked.", "properties": {"barrier for holes": {"bar": "missed, with an error in a change of 0.63 eV, where 0.5 was allowed and predicting no change gives 1.03", "least_change_taken_as_resolved": "0.65 eV"}}, "failed": {"barrier for electrons": "an error in a change of 1.63 eV, against a bar of 0.50 and 1.60 for predicting no change"}}, "known_limit": "Against 12 measured cases on GaN and SiC, ten of this method's conduction edges were within about 0.8 eV, as often high as low. MgO's was about 3 eV too low, and that of an oxide of Al and Ti 1.5 eV too high. So a change in the barrier for electrons between insulators was no better than predicting none.", "caveats": ["By our own rule, a cell is partly crystallised if its cations' strongest Bragg peak is over half a perfect crystal's. Glassy ones have 0.15 to 0.4 of it, and some lie between.", "The hybrid's gaps of these glasses can miss those of real films by about 2 eV either way. Silica's is 9.9 eV against a measured 8.9 (Afanas'ev and Stesmans, 2000), and MgO's barriers on GaN are 2.3 eV for holes and 0.1 for electrons, against a measured 1.2 and 2.8 (Supardan and colleagues, 2019)."], "against_photoemission": "This very pair wasn't compared. In the check's Al₂O₃ on GaN, the insulator's conduction edge over the channel's valence edge is 0.13 eV above the median of 3 series of measurements (whose values span 0.8 eV), and the barrier for holes is within 0.1 eV of the median of 2 series of measurements (whose values span 0.8 eV). This design may miss by another amount.", "quench_ps": 13.8, "partly_crystallised": false, "strongest_bragg_peak_of_the_cations": 0.287, "barriers_ev": {"electrons": 2.549, "holes": 1.348}, "r2scan_gap_at_one_k_point_ev": 1.742, "largest_force_left_ev_angstrom": 0.118, "structure_from_learned_potential": {"lattice_angstrom": [[9.567, 5.524, 0.0], [-9.567, 5.524, 0.0], [0.0, 0.0, 45.205]], "sites_fractional": [["Ga", 0.01, 0.5037, 0.6216], ["Ga", 0.1601, 0.8246, 0.6238], ["Ga", 0.9987, 0.9989, 0.6186], ["Ga", 0.1649, 0.3297, 0.6182], ["Ga", 0.3359, 0.6683, 0.6223], ["Ga", 0.3325, 0.1648, 0.6195], ["Ga", 0.4974, 0.4913, 0.6208], ["Ga", 0.6645, 0.8269, 0.6212], ["Ga", 0.5052, 0.0026, 0.6196], ["Ga", 0.6669, 0.3355, 0.6199], ["Ga", 0.8313, 0.6689, 0.6226], ["Ga", 0.8294, 0.1691, 0.62], ["N", 0.1724, 0.6688, 0.6064], ["N", 0.3308, 0.9939, 0.6089], ["N", 0.1665, 0.1635, 0.6049], ["N", 0.3334, 0.4999, 0.6076], ["N", 0.5026, 0.8335, 0.6066], ["N", 0.4988, 0.3289, 0.605], ["N", 0.6635, 0.6618, 0.6069], ["N", 0.8289, 0.9987, 0.6076], ["N", 0.6658, 0.1695, 0.6051], ["N", 0.8386, 0.5036, 0.6089], ["N", 0.9992, 0.8315, 0.6067], ["N", 0.9987, 0.3324, 0.6054], ["Ga", 0.1678, 0.6672, 0.5637], ["Ga", 0.3322, 0.9982, 0.5642], ["Ga", 0.1668, 0.1662, 0.5624], ["Ga", 0.3337, 0.5008, 0.5637], ["Ga", 0.5003, 0.833, 0.5634], ["Ga", 0.4999, 0.3328, 0.5626], ["Ga", 0.6667, 0.6661, 0.5636], ["Ga", 0.8322, 0.9999, 0.5635], ["Ga", 0.6667, 0.1672, 0.5626], ["Ga", 0.8347, 0.501, 0.5643], ["Ga", 0.0003, 0.8324, 0.5636], ["Ga", 0.9995, 0.3336, 0.5629], ["N", 0.0, 0.5, 0.5491], ["N", 0.1667, 0.8333, 0.5491], ["N", 0.0, 0.0, 0.5491], ["N", 0.1667, 0.3333, 0.5491], ["N", 0.3333, 0.6667, 0.5491], ["N", 0.3333, 0.1667, 0.5491], ["N", 0.5, 0.5, 0.5491], ["N", 0.6667, 0.8333, 0.5491], ["N", 0.5, 0.0, 0.5491], ["N", 0.6667, 0.3333, 0.5491], ["N", 0.8333, 0.6667, 0.5491], ["N", 0.8333, 0.1667, 0.5491], ["Ga", 0.0, 0.5, 0.5058], ["Ga", 0.1667, 0.8333, 0.5058], ["Ga", 0.0, 0.0, 0.5058], ["Ga", 0.1667, 0.3333, 0.5058], ["Ga", 0.3333, 0.6667, 0.5058], ["Ga", 0.3333, 0.1667, 0.5058], ["Ga", 0.5, 0.5, 0.5058], ["Ga", 0.6667, 0.8333, 0.5058], ["Ga", 0.5, 0.0, 0.5058], ["Ga", 0.6667, 0.3333, 0.5058], ["Ga", 0.8333, 0.6667, 0.5058], ["Ga", 0.8333, 0.1667, 0.5058], ["N", 0.1667, 0.6667, 0.4916], ["N", 0.3333, 1.0, 0.4916], ["N", 0.1667, 0.1667, 0.4916], ["N", 0.3333, 0.5, 0.4916], ["N", 0.5, 0.8333, 0.4916], ["N", 0.5, 0.3333, 0.4916], ["N", 0.6667, 0.6667, 0.4916], ["N", 0.8333, 1.0, 0.4916], ["N", 0.6667, 0.1667, 0.4916], ["N", 0.8333, 0.5, 0.4916], ["N", 0.0, 0.8333, 0.4916], ["N", 1.0, 0.3333, 0.4916], ["Ga", 0.1667, 0.6667, 0.4483], ["Ga", 0.3333, 1.0, 0.4483], ["Ga", 0.1667, 0.1667, 0.4483], ["Ga", 0.3333, 0.5, 0.4483], ["Ga", 0.5, 0.8333, 0.4483], ["Ga", 0.5, 0.3333, 0.4483], ["Ga", 0.6667, 0.6667, 0.4483], ["Ga", 0.8333, 1.0, 0.4483], ["Ga", 0.6667, 0.1667, 0.4483], ["Ga", 0.8333, 0.5, 0.4483], ["Ga", 0.0, 0.8333, 0.4483], ["Ga", 1.0, 0.3333, 0.4483], ["N", 0.0, 0.5, 0.4342], ["N", 0.1667, 0.8333, 0.4342], ["N", 0.0, 0.0, 0.4342], ["N", 0.1667, 0.3333, 0.4342], ["N", 0.3333, 0.6667, 0.4342], ["N", 0.3333, 0.1667, 0.4342], ["N", 0.5, 0.5, 0.4342], ["N", 0.6667, 0.8333, 0.4342], ["N", 0.5, 0.0, 0.4342], ["N", 0.6667, 0.3333, 0.4342], ["N", 0.8333, 0.6667, 0.4342], ["N", 0.8333, 0.1667, 0.4342], ["Ga", 0.0, 0.5, 0.3909], ["Ga", 0.1667, 0.8333, 0.3909], ["Ga", 0.0, 0.0, 0.3909], ["Ga", 0.1667, 0.3333, 0.3909], ["Ga", 0.3333, 0.6667, 0.3909], ["Ga", 0.3333, 0.1667, 0.3909], ["Ga", 0.5, 0.5, 0.3909], ["Ga", 0.6667, 0.8333, 0.3909], ["Ga", 0.5, 0.0, 0.3909], ["Ga", 0.6667, 0.3333, 0.3909], ["Ga", 0.8333, 0.6667, 0.3909], ["Ga", 0.8333, 0.1667, 0.3909], ["N", 0.1667, 0.6667, 0.3767], ["N", 0.3333, 1.0, 0.3767], ["N", 0.1667, 0.1667, 0.3767], ["N", 0.3333, 0.5, 0.3767], ["N", 0.5, 0.8333, 0.3767], ["N", 0.5, 0.3333, 0.3767], ["N", 0.6667, 0.6667, 0.3767], ["N", 0.8333, 1.0, 0.3767], ["N", 0.6667, 0.1667, 0.3767], ["N", 0.8333, 0.5, 0.3767], ["N", 0.0, 0.8333, 0.3767], ["N", 1.0, 0.3333, 0.3767], ["H", 0.3333, 1.0, 0.3541], ["H", 0.1667, 0.1667, 0.3541], ["H", 0.3333, 0.5, 0.3541], ["H", 0.5, 0.8333, 0.3541], ["H", 0.6667, 0.6667, 0.3541], ["H", 0.6667, 0.1667, 0.3541], ["H", 0.8333, 0.5, 0.3541], ["H", 0.0, 0.8333, 0.3541], ["H", 1.0, 0.3333, 0.3541], ["Ga", 0.0013, 0.4995, 0.9993], ["Ga", 0.1718, 0.8407, 0.0002], ["Ga", 0.0074, 0.005, 0.0026], ["Ga", 0.1729, 0.3392, 0.0053], ["Ga", 0.3381, 0.6725, 0.0014], ["Ga", 0.3406, 0.1719, 0.0022], ["Ga", 0.5013, 0.5007, 0.0013], ["Ga", 0.6695, 0.835, 0.9964], ["Ga", 0.4987, 0.001, 0.0], ["Ga", 0.6743, 0.3478, 0.9999], ["Ga", 0.8454, 0.6758, 0.9994], ["Ga", 0.8373, 0.1688, 0.0018], ["N", 0.1679, 0.6689, 0.0127], ["N", 0.3374, 0.0031, 0.0159], ["N", 0.1728, 0.1713, 0.0159], ["N", 0.3383, 0.5078, 0.0162], ["N", 0.5076, 0.8378, 0.0138], ["N", 0.507, 0.3393, 0.0158], ["N", 0.6728, 0.671, 0.0117], ["N", 0.8338, 0.9987, 0.0135], ["N", 0.6689, 0.1727, 0.0118], ["N", 0.8425, 0.5088, 0.0149], ["N", 0.0056, 0.8394, 0.0154], ["N", 0.0024, 0.337, 0.0156], ["Ga", 0.1664, 0.6668, 0.0569], ["Ga", 0.3336, 0.9999, 0.0581], ["Ga", 0.1677, 0.1666, 0.0587], ["Ga", 0.3347, 0.5016, 0.0587], ["Ga", 0.5018, 0.8342, 0.0572], ["Ga", 0.5012, 0.3342, 0.0581], ["Ga", 0.6682, 0.668, 0.0564], ["Ga", 0.8324, 0.9986, 0.0573], ["Ga", 0.6662, 0.1676, 0.0568], ["Ga", 0.8346, 0.5013, 0.0576], ["Ga", 0.0007, 0.8335, 0.058], ["Ga", 0.9998, 0.3345, 0.0584], ["N", 0.0, 0.5, 0.0716], ["N", 0.1667, 0.8333, 0.0716], ["N", 0.0, 0.0, 0.0716], ["N", 0.1667, 0.3333, 0.0716], ["N", 0.3333, 0.6667, 0.0716], ["N", 0.3333, 0.1667, 0.0716], ["N", 0.5, 0.5, 0.0716], ["N", 0.6667, 0.8333, 0.0716], ["N", 0.5, 0.0, 0.0716], ["N", 0.6667, 0.3333, 0.0716], ["N", 0.8333, 0.6667, 0.0716], ["N", 0.8333, 0.1667, 0.0716], ["Ga", 0.0, 0.5, 0.1149], ["Ga", 0.1667, 0.8333, 0.1149], ["Ga", 0.0, 0.0, 0.1149], ["Ga", 0.1667, 0.3333, 0.1149], ["Ga", 0.3333, 0.6667, 0.1149], ["Ga", 0.3333, 0.1667, 0.1149], ["Ga", 0.5, 0.5, 0.1149], ["Ga", 0.6667, 0.8333, 0.1149], ["Ga", 0.5, 0.0, 0.1149], ["Ga", 0.6667, 0.3333, 0.1149], ["Ga", 0.8333, 0.6667, 0.1149], ["Ga", 0.8333, 0.1667, 0.1149], ["N", 0.1667, 0.6667, 0.1291], ["N", 0.3333, 1.0, 0.1291], ["N", 0.1667, 0.1667, 0.1291], ["N", 0.3333, 0.5, 0.1291], ["N", 0.5, 0.8333, 0.1291], ["N", 0.5, 0.3333, 0.1291], ["N", 0.6667, 0.6667, 0.1291], ["N", 0.8333, 1.0, 0.1291], ["N", 0.6667, 0.1667, 0.1291], ["N", 0.8333, 0.5, 0.1291], ["N", 0.0, 0.8333, 0.1291], ["N", 1.0, 0.3333, 0.1291], ["Ga", 0.1667, 0.6667, 0.1724], ["Ga", 0.3333, 1.0, 0.1724], ["Ga", 0.1667, 0.1667, 0.1724], ["Ga", 0.3333, 0.5, 0.1724], ["Ga", 0.5, 0.8333, 0.1724], ["Ga", 0.5, 0.3333, 0.1724], ["Ga", 0.6667, 0.6667, 0.1724], ["Ga", 0.8333, 1.0, 0.1724], ["Ga", 0.6667, 0.1667, 0.1724], ["Ga", 0.8333, 0.5, 0.1724], ["Ga", 0.0, 0.8333, 0.1724], ["Ga", 1.0, 0.3333, 0.1724], ["N", 0.0, 0.5, 0.1865], ["N", 0.1667, 0.8333, 0.1865], ["N", 0.0, 0.0, 0.1865], ["N", 0.1667, 0.3333, 0.1865], ["N", 0.3333, 0.6667, 0.1865], ["N", 0.3333, 0.1667, 0.1865], ["N", 0.5, 0.5, 0.1865], ["N", 0.6667, 0.8333, 0.1865], ["N", 0.5, 0.0, 0.1865], ["N", 0.6667, 0.3333, 0.1865], ["N", 0.8333, 0.6667, 0.1865], ["N", 0.8333, 0.1667, 0.1865], ["Ga", 0.0, 0.5, 0.2298], ["Ga", 0.1667, 0.8333, 0.2298], ["Ga", 0.0, 0.0, 0.2298], ["Ga", 0.1667, 0.3333, 0.2298], ["Ga", 0.3333, 0.6667, 0.2298], ["Ga", 0.3333, 0.1667, 0.2298], ["Ga", 0.5, 0.5, 0.2298], ["Ga", 0.6667, 0.8333, 0.2298], ["Ga", 0.5, 0.0, 0.2298], ["Ga", 0.6667, 0.3333, 0.2298], ["Ga", 0.8333, 0.6667, 0.2298], ["Ga", 0.8333, 0.1667, 0.2298], ["N", 0.1667, 0.6667, 0.244], ["N", 0.3333, 1.0, 0.244], ["N", 0.1667, 0.1667, 0.244], ["N", 0.3333, 0.5, 0.244], ["N", 0.5, 0.8333, 0.244], ["N", 0.5, 0.3333, 0.244], ["N", 0.6667, 0.6667, 0.244], ["N", 0.8333, 1.0, 0.244], ["N", 0.6667, 0.1667, 0.244], ["N", 0.8333, 0.5, 0.244], ["N", 0.0, 0.8333, 0.244], ["N", 1.0, 0.3333, 0.244], ["H", 0.3333, 1.0, 0.2665], ["H", 0.1667, 0.1667, 0.2665], ["H", 0.3333, 0.5, 0.2665], ["H", 0.5, 0.8333, 0.2665], ["H", 0.6667, 0.6667, 0.2665], ["H", 0.6667, 0.1667, 0.2665], ["H", 0.8333, 0.5, 0.2665], ["H", 0.0, 0.8333, 0.2665], ["H", 1.0, 0.3333, 0.2665], ["O", 0.2802, 0.4926, 0.7051], ["Al", 0.8576, 0.4176, 0.8826], ["Al", 0.5813, 0.6669, 0.778], ["O", 0.4322, 0.6745, 0.7921], ["O", 0.6012, 0.6011, 0.9149], ["O", 0.7776, 0.4246, 0.8098], ["O", 0.865, 0.3406, 0.7647], ["O", 0.396, 0.0998, 0.8654], ["O", 0.1243, 0.2812, 0.6579], ["O", 0.9053, 0.8684, 0.9141], ["O", 0.8634, 0.7692, 0.8527], ["O", 0.7028, 0.4216, 0.9616], ["O", 0.5054, 0.6057, 0.8548], ["O", 0.5019, 0.3743, 0.8292], ["O", 0.1527, 0.812, 0.875], ["O", 0.1592, 0.8902, 0.8178], ["Al", 0.7043, 0.2708, 0.7881], ["O", 0.8896, 0.0593, 0.8534], ["O", 0.7094, 0.8603, 0.8875], ["Al", 0.9681, 0.7081, 0.6849], ["Al", 0.0377, 0.1816, 0.949], ["O", 0.3147, 0.1747, 0.6605], ["O", 0.2358, 0.1877, 0.8147], ["Al", 0.8165, 0.1642, 0.8422], ["O", 0.4988, 0.1421, 0.9199], ["Al", 0.4631, 0.5272, 0.8891], ["Al", 0.8415, 0.4199, 0.7302], ["O", 0.5552, 0.2369, 0.7666], ["O", 0.3045, 0.4894, 0.9094], ["O", 0.8036, 0.9889, 0.7035], ["O", 0.1746, 0.1812, 0.7117], ["Al", 0.5796, 0.894, 0.8737], ["O", 0.1572, 0.364, 0.7605], ["Al", 0.6532, 0.1838, 0.6799], ["O", 0.9101, 0.8379, 0.7578], ["O", 0.4312, 0.3544, 0.8891], ["Al", 0.2487, 0.5361, 0.7781], ["Al", 0.8679, 0.9547, 0.7766], ["O", 0.665, 0.0782, 0.8689], ["O", 0.8286, 0.7001, 0.6631], ["Al", 0.5863, 0.9353, 0.8016], ["O", 0.7394, 0.4968, 0.7449], ["O", 0.1809, 0.8808, 0.9609], ["O", 0.5109, 0.8423, 0.8367], ["Al", 0.8601, 0.5461, 0.9424], ["O", 0.8809, 0.1786, 0.962], ["Al", 0.0752, 0.8922, 0.7366], ["O", 0.0063, 0.2979, 0.7102], ["Al", 0.6153, 0.174, 0.8914], ["O", 0.494, 0.1551, 0.7003], ["Y", 0.4927, 0.5782, 0.6963], ["O", 0.7825, 0.2793, 0.9108], ["Al", 0.4508, 0.7775, 0.7472], ["O", 0.3752, 0.1764, 0.9631], ["O", 0.3791, 0.7084, 0.6626], ["O", 0.755, 0.2384, 0.7142], ["O", 0.9819, 0.6552, 0.7773], ["Al", 0.0031, 0.3277, 0.6718], ["O", 0.9945, 0.0068, 0.8041], ["Al", 0.0357, 0.806, 0.8445], ["O", 0.6584, 0.8108, 0.6647], ["O", 0.4576, 0.8503, 0.7115], ["Al", 0.0454, 0.8936, 0.9392], ["O", 0.0831, 0.0088, 0.8631], ["Al", 0.1149, 0.408, 0.8319], ["Al", 0.3466, 0.0262, 0.9423], ["O", 0.9638, 0.4699, 0.9574], ["O", 0.4664, 0.8343, 0.9044], ["O", 0.4517, 0.4665, 0.9624], ["Al", 0.0632, 0.1354, 0.8357], ["Y", 0.3955, 0.0224, 0.7379], ["O", 0.2057, 0.023, 0.76], ["Al", 0.9617, 0.5416, 0.8048], ["O", 0.9021, 0.7091, 0.9591], ["O", 0.4919, 0.9286, 0.7692], ["O", 0.5572, 0.6972, 0.7407], ["O", 0.2344, 0.5941, 0.8501], ["Al", 0.5306, 0.8619, 0.6763], ["O", 0.9557, 0.5651, 0.7075], ["Al", 0.4808, 0.8243, 0.9419], ["Y", 0.713, 0.5549, 0.8374], ["Al", 0.1537, 0.1501, 0.6744], ["O", 0.143, 0.308, 0.8599], ["O", 0.0257, 0.2646, 0.9172], ["O", 0.0906, 0.495, 0.7997], ["Al", 0.4767, 0.2767, 0.8607], ["O", 0.6579, 0.3341, 0.8708], ["Y", 0.5224, 0.3514, 0.9325], ["Al", 0.3212, 0.4939, 0.9481], ["O", 0.2845, 0.456, 0.8134], ["Al", 0.4021, 0.6485, 0.8323], ["O", 0.6924, 0.8654, 0.7887], ["O", 0.1738, 0.3421, 0.9639], ["Al", 0.9094, 0.312, 0.9361], ["O", 0.6976, 0.1247, 0.8092], ["O", 0.7111, 0.6375, 0.7934], ["O", 0.8286, 0.2163, 0.66], ["Al", 0.1274, 0.6457, 0.8684], ["O", 0.066, 0.4972, 0.6601], ["O", 0.1186, 0.7664, 0.6627], ["Al", 0.5528, 0.3838, 0.75], ["O", 0.9929, 0.2401, 0.8135], ["O", 0.9111, 0.3429, 0.853], ["O", 0.9991, 0.0031, 0.6598], ["Al", 0.8489, 0.8828, 0.682], ["Al", 0.4797, 0.2945, 0.6803], ["O", 0.0581, 0.503, 0.894], ["O", 0.4918, 0.4524, 0.6602], ["Al", 0.1365, 0.3931, 0.8916], ["Al", 0.2277, 0.9974, 0.8786], ["O", 0.5626, 0.0171, 0.6598], ["Al", 0.8865, 0.917, 0.8738], ["O", 0.193, 0.8422, 0.7223], ["O", 0.6464, 0.8307, 0.9535], ["O", 0.4662, 0.4473, 0.7734], ["Al", 0.9852, 0.2808, 0.776], ["O", 0.6361, 0.3145, 0.6603], ["O", 0.8925, 0.1127, 0.7581], ["O", 0.9619, 0.8429, 0.7052], ["O", 0.353, 0.6606, 0.9599], ["O", 0.206, 0.0055, 0.917], ["Al", 0.7174, 0.7792, 0.9206], ["Al", 0.8502, 0.1419, 0.7212], ["Al", 0.1603, 0.0194, 0.797], ["Y", 0.2062, 0.6621, 0.6995], ["O", 0.2711, 0.6509, 0.7489], ["O", 0.4936, 0.3898, 0.7143], ["O", 0.8489, 0.5472, 0.9047], ["O", 0.4523, 0.9506, 0.9604], ["Al", 0.1763, 0.3327, 0.7226], ["Al", 0.3684, 0.3575, 0.8057], ["O", 0.0309, 0.0288, 0.9612], ["Al", 0.836, 0.6564, 0.7666], ["O", 0.9849, 0.6155, 0.8421]]}, "structure_after_r2scan": {"lattice_angstrom": [[9.567, 5.524, 0.0], [-9.567, 5.524, 0.0], [0.0, 0.0, 45.205]], "sites_fractional": [["Ga", 0.0075, 0.5015, 0.6217], ["Ga", 0.1566, 0.8219, 0.6237], ["Ga", 0.9949, 0.9963, 0.6182], ["Ga", 0.1617, 0.3276, 0.6184], ["Ga", 0.3334, 0.6658, 0.6227], ["Ga", 0.329, 0.1626, 0.6196], ["Ga", 0.4949, 0.4893, 0.6208], ["Ga", 0.6616, 0.8246, 0.6206], ["Ga", 0.5019, 0.9997, 0.6197], ["Ga", 0.6633, 0.3324, 0.6199], ["Ga", 0.8287, 0.6658, 0.622], ["Ga", 0.8264, 0.1674, 0.6198], ["N", 0.1704, 0.6668, 0.6065], ["N", 0.3279, 0.9919, 0.6089], ["N", 0.1633, 0.1615, 0.6049], ["N", 0.3305, 0.4977, 0.6076], ["N", 0.4994, 0.8311, 0.6066], ["N", 0.4956, 0.3266, 0.6049], ["N", 0.661, 0.6596, 0.6066], ["N", 0.8258, 0.997, 0.6071], ["N", 0.6625, 0.1666, 0.605], ["N", 0.8357, 0.5005, 0.6086], ["N", 0.9967, 0.8296, 0.6064], ["N", 0.9962, 0.3306, 0.6053], ["Ga", 0.1677, 0.6671, 0.5638], ["Ga", 0.332, 0.9981, 0.5643], ["Ga", 0.1666, 0.1662, 0.5625], ["Ga", 0.3334, 0.5007, 0.5639], ["Ga", 0.4998, 0.8327, 0.5635], ["Ga", 0.4996, 0.3327, 0.5627], ["Ga", 0.6663, 0.6657, 0.5635], ["Ga", 0.8319, 0.9998, 0.5635], ["Ga", 0.6663, 0.167, 0.5627], ["Ga", 0.8344, 0.5006, 0.5643], ["Ga", 0.0002, 0.8323, 0.5636], ["Ga", 0.9994, 0.3335, 0.5629], ["N", 0.0, 0.5, 0.5491], ["N", 0.1667, 0.8333, 0.5491], ["N", 0.0, 0.0, 0.5491], ["N", 0.1667, 0.3333, 0.5491], ["N", 0.3333, 0.6667, 0.5491], ["N", 0.3333, 0.1667, 0.5491], ["N", 0.5, 0.5, 0.5491], ["N", 0.6667, 0.8333, 0.5491], ["N", 0.5, 0.0, 0.5491], ["N", 0.6667, 0.3333, 0.5491], ["N", 0.8333, 0.6667, 0.5491], ["N", 0.8333, 0.1667, 0.5491], ["Ga", 0.0, 0.5, 0.5058], ["Ga", 0.1667, 0.8333, 0.5058], ["Ga", 0.0, 0.0, 0.5058], ["Ga", 0.1667, 0.3333, 0.5058], ["Ga", 0.3333, 0.6667, 0.5058], ["Ga", 0.3333, 0.1667, 0.5058], ["Ga", 0.5, 0.5, 0.5058], ["Ga", 0.6667, 0.8333, 0.5058], ["Ga", 0.5, 0.0, 0.5058], ["Ga", 0.6667, 0.3333, 0.5058], ["Ga", 0.8333, 0.6667, 0.5058], ["Ga", 0.8333, 0.1667, 0.5058], ["N", 0.1667, 0.6667, 0.4916], ["N", 0.3333, 1.0, 0.4916], ["N", 0.1667, 0.1667, 0.4916], ["N", 0.3333, 0.5, 0.4916], ["N", 0.5, 0.8333, 0.4916], ["N", 0.5, 0.3333, 0.4916], ["N", 0.6667, 0.6667, 0.4916], ["N", 0.8333, 1.0, 0.4916], ["N", 0.6667, 0.1667, 0.4916], ["N", 0.8333, 0.5, 0.4916], ["N", 0.0, 0.8333, 0.4916], ["N", 1.0, 0.3333, 0.4916], ["Ga", 0.1667, 0.6667, 0.4483], ["Ga", 0.3333, 1.0, 0.4483], ["Ga", 0.1667, 0.1667, 0.4483], ["Ga", 0.3333, 0.5, 0.4483], ["Ga", 0.5, 0.8333, 0.4483], ["Ga", 0.5, 0.3333, 0.4483], ["Ga", 0.6667, 0.6667, 0.4483], ["Ga", 0.8333, 1.0, 0.4483], ["Ga", 0.6667, 0.1667, 0.4483], ["Ga", 0.8333, 0.5, 0.4483], ["Ga", 0.0, 0.8333, 0.4483], ["Ga", 1.0, 0.3333, 0.4483], ["N", 0.0, 0.5, 0.4342], ["N", 0.1667, 0.8333, 0.4342], ["N", 0.0, 0.0, 0.4342], ["N", 0.1667, 0.3333, 0.4342], ["N", 0.3333, 0.6667, 0.4342], ["N", 0.3333, 0.1667, 0.4342], ["N", 0.5, 0.5, 0.4342], ["N", 0.6667, 0.8333, 0.4342], ["N", 0.5, 0.0, 0.4342], ["N", 0.6667, 0.3333, 0.4342], ["N", 0.8333, 0.6667, 0.4342], ["N", 0.8333, 0.1667, 0.4342], ["Ga", 0.0, 0.5, 0.3909], ["Ga", 0.1667, 0.8333, 0.3909], ["Ga", 0.0, 0.0, 0.3909], ["Ga", 0.1667, 0.3333, 0.3909], ["Ga", 0.3333, 0.6667, 0.3909], ["Ga", 0.3333, 0.1667, 0.3909], ["Ga", 0.5, 0.5, 0.3909], ["Ga", 0.6667, 0.8333, 0.3909], ["Ga", 0.5, 0.0, 0.3909], ["Ga", 0.6667, 0.3333, 0.3909], ["Ga", 0.8333, 0.6667, 0.3909], ["Ga", 0.8333, 0.1667, 0.3909], ["N", 0.1667, 0.6667, 0.3767], ["N", 0.3333, 1.0, 0.3767], ["N", 0.1667, 0.1667, 0.3767], ["N", 0.3333, 0.5, 0.3767], ["N", 0.5, 0.8333, 0.3767], ["N", 0.5, 0.3333, 0.3767], ["N", 0.6667, 0.6667, 0.3767], ["N", 0.8333, 1.0, 0.3767], ["N", 0.6667, 0.1667, 0.3767], ["N", 0.8333, 0.5, 0.3767], ["N", 0.0, 0.8333, 0.3767], ["N", 1.0, 0.3333, 0.3767], ["H", 0.3333, 1.0, 0.3541], ["H", 0.1667, 0.1667, 0.3541], ["H", 0.3333, 0.5, 0.3541], ["H", 0.5, 0.8333, 0.3541], ["H", 0.6667, 0.6667, 0.3541], ["H", 0.6667, 0.1667, 0.3541], ["H", 0.8333, 0.5, 0.3541], ["H", 0.0, 0.8333, 0.3541], ["H", 1.0, 0.3333, 0.3541], ["Ga", 0.9992, 0.4979, 0.9987], ["Ga", 0.1701, 0.8397, 0.9997], ["Ga", 0.0057, 0.0038, 0.0021], ["Ga", 0.1713, 0.3379, 0.0046], ["Ga", 0.3363, 0.6707, 0.0009], ["Ga", 0.3392, 0.171, 0.0015], ["Ga", 0.4996, 0.499, 0.0005], ["Ga", 0.6675, 0.8339, 0.996], ["Ga", 0.4966, 0.9995, 0.9995], ["Ga", 0.6725, 0.3468, 0.9996], ["Ga", 0.8437, 0.6747, 0.999], ["Ga", 0.8358, 0.1679, 0.0013], ["N", 0.1664, 0.6677, 0.0124], ["N", 0.3359, 0.002, 0.0156], ["N", 0.1714, 0.1703, 0.0156], ["N", 0.337, 0.5063, 0.0159], ["N", 0.5057, 0.8365, 0.0135], ["N", 0.5054, 0.3383, 0.0155], ["N", 0.671, 0.6699, 0.0115], ["N", 0.8324, 0.9978, 0.0133], ["N", 0.6674, 0.1714, 0.0116], ["N", 0.8412, 0.508, 0.0147], ["N", 0.0042, 0.8386, 0.0152], ["N", 0.0012, 0.3362, 0.0153], ["Ga", 0.166, 0.6666, 0.0567], ["Ga", 0.3336, 1.0, 0.0578], ["Ga", 0.1676, 0.1666, 0.0583], ["Ga", 0.3346, 0.5015, 0.0584], ["Ga", 0.5016, 0.8341, 0.0569], ["Ga", 0.5009, 0.334, 0.0578], ["Ga", 0.6678, 0.6678, 0.0561], ["Ga", 0.8323, 0.9986, 0.057], ["Ga", 0.6659, 0.1675, 0.0565], ["Ga", 0.8346, 0.5014, 0.0573], ["Ga", 0.0006, 0.8335, 0.0577], ["Ga", 0.9998, 0.3345, 0.0581], ["N", 0.0, 0.5, 0.0716], ["N", 0.1667, 0.8333, 0.0716], ["N", 0.0, 0.0, 0.0716], ["N", 0.1667, 0.3333, 0.0716], ["N", 0.3333, 0.6667, 0.0716], ["N", 0.3333, 0.1667, 0.0716], ["N", 0.5, 0.5, 0.0716], ["N", 0.6667, 0.8333, 0.0716], ["N", 0.5, 0.0, 0.0716], ["N", 0.6667, 0.3333, 0.0716], ["N", 0.8333, 0.6667, 0.0716], ["N", 0.8333, 0.1667, 0.0716], ["Ga", 0.0, 0.5, 0.1149], ["Ga", 0.1667, 0.8333, 0.1149], ["Ga", 0.0, 0.0, 0.1149], ["Ga", 0.1667, 0.3333, 0.1149], ["Ga", 0.3333, 0.6667, 0.1149], ["Ga", 0.3333, 0.1667, 0.1149], ["Ga", 0.5, 0.5, 0.1149], ["Ga", 0.6667, 0.8333, 0.1149], ["Ga", 0.5, 0.0, 0.1149], ["Ga", 0.6667, 0.3333, 0.1149], ["Ga", 0.8333, 0.6667, 0.1149], ["Ga", 0.8333, 0.1667, 0.1149], ["N", 0.1667, 0.6667, 0.1291], ["N", 0.3333, 1.0, 0.1291], ["N", 0.1667, 0.1667, 0.1291], ["N", 0.3333, 0.5, 0.1291], ["N", 0.5, 0.8333, 0.1291], ["N", 0.5, 0.3333, 0.1291], ["N", 0.6667, 0.6667, 0.1291], ["N", 0.8333, 1.0, 0.1291], ["N", 0.6667, 0.1667, 0.1291], ["N", 0.8333, 0.5, 0.1291], ["N", 0.0, 0.8333, 0.1291], ["N", 1.0, 0.3333, 0.1291], ["Ga", 0.1667, 0.6667, 0.1724], ["Ga", 0.3333, 1.0, 0.1724], ["Ga", 0.1667, 0.1667, 0.1724], ["Ga", 0.3333, 0.5, 0.1724], ["Ga", 0.5, 0.8333, 0.1724], ["Ga", 0.5, 0.3333, 0.1724], ["Ga", 0.6667, 0.6667, 0.1724], ["Ga", 0.8333, 1.0, 0.1724], ["Ga", 0.6667, 0.1667, 0.1724], ["Ga", 0.8333, 0.5, 0.1724], ["Ga", 0.0, 0.8333, 0.1724], ["Ga", 1.0, 0.3333, 0.1724], ["N", 0.0, 0.5, 0.1865], ["N", 0.1667, 0.8333, 0.1865], ["N", 0.0, 0.0, 0.1865], ["N", 0.1667, 0.3333, 0.1865], ["N", 0.3333, 0.6667, 0.1865], ["N", 0.3333, 0.1667, 0.1865], ["N", 0.5, 0.5, 0.1865], ["N", 0.6667, 0.8333, 0.1865], ["N", 0.5, 0.0, 0.1865], ["N", 0.6667, 0.3333, 0.1865], ["N", 0.8333, 0.6667, 0.1865], ["N", 0.8333, 0.1667, 0.1865], ["Ga", 0.0, 0.5, 0.2298], ["Ga", 0.1667, 0.8333, 0.2298], ["Ga", 0.0, 0.0, 0.2298], ["Ga", 0.1667, 0.3333, 0.2298], ["Ga", 0.3333, 0.6667, 0.2298], ["Ga", 0.3333, 0.1667, 0.2298], ["Ga", 0.5, 0.5, 0.2298], ["Ga", 0.6667, 0.8333, 0.2298], ["Ga", 0.5, 0.0, 0.2298], ["Ga", 0.6667, 0.3333, 0.2298], ["Ga", 0.8333, 0.6667, 0.2298], ["Ga", 0.8333, 0.1667, 0.2298], ["N", 0.1667, 0.6667, 0.244], ["N", 0.3333, 1.0, 0.244], ["N", 0.1667, 0.1667, 0.244], ["N", 0.3333, 0.5, 0.244], ["N", 0.5, 0.8333, 0.244], ["N", 0.5, 0.3333, 0.244], ["N", 0.6667, 0.6667, 0.244], ["N", 0.8333, 1.0, 0.244], ["N", 0.6667, 0.1667, 0.244], ["N", 0.8333, 0.5, 0.244], ["N", 0.0, 0.8333, 0.244], ["N", 1.0, 0.3333, 0.244], ["H", 0.3333, 1.0, 0.2665], ["H", 0.1667, 0.1667, 0.2665], ["H", 0.3333, 0.5, 0.2665], ["H", 0.5, 0.8333, 0.2665], ["H", 0.6667, 0.6667, 0.2665], ["H", 0.6667, 0.1667, 0.2665], ["H", 0.8333, 0.5, 0.2665], ["H", 0.0, 0.8333, 0.2665], ["H", 1.0, 0.3333, 0.2665], ["O", 0.2645, 0.4796, 0.7046], ["Al", 0.849, 0.4113, 0.8822], ["Al", 0.5697, 0.6593, 0.7774], ["O", 0.4214, 0.6693, 0.7913], ["O", 0.595, 0.5988, 0.9143], ["O", 0.7663, 0.4182, 0.8095], ["O", 0.8536, 0.3339, 0.7643], ["O", 0.3868, 0.0949, 0.8643], ["O", 0.1158, 0.2759, 0.6578], ["O", 0.9002, 0.8645, 0.9136], ["O", 0.8557, 0.7644, 0.8518], ["O", 0.6985, 0.4187, 0.9614], ["O", 0.497, 0.6001, 0.8539], ["O", 0.493, 0.3687, 0.8287], ["O", 0.145, 0.8072, 0.8742], ["O", 0.1503, 0.8845, 0.8166], ["Al", 0.6937, 0.2648, 0.7879], ["O", 0.8815, 0.0539, 0.8531], ["O", 0.7027, 0.8552, 0.8869], ["Al", 0.9619, 0.7057, 0.6848], ["Al", 0.0339, 0.179, 0.9482], ["O", 0.3055, 0.1705, 0.6604], ["O", 0.2251, 0.183, 0.814], ["Al", 0.8093, 0.1592, 0.8417], ["O", 0.4922, 0.1367, 0.9192], ["Al", 0.4578, 0.5239, 0.8884], ["Al", 0.8321, 0.416, 0.73], ["O", 0.5464, 0.2328, 0.7661], ["O", 0.2993, 0.4857, 0.9087], ["O", 0.7862, 0.9819, 0.7025], ["O", 0.1576, 0.1674, 0.7118], ["Al", 0.5723, 0.8877, 0.8732], ["O", 0.1449, 0.3565, 0.7602], ["Al", 0.6439, 0.1791, 0.6799], ["O", 0.9039, 0.8362, 0.757], ["O", 0.4271, 0.3517, 0.8886], ["Al", 0.237, 0.5292, 0.7775], ["Al", 0.8577, 0.9488, 0.7764], ["O", 0.657, 0.0715, 0.8682], ["O", 0.8241, 0.6948, 0.6621], ["Al", 0.577, 0.9302, 0.8013], ["O", 0.729, 0.4933, 0.7439], ["O", 0.1764, 0.8775, 0.9604], ["O", 0.5021, 0.836, 0.8363], ["Al", 0.855, 0.543, 0.9421], ["O", 0.8786, 0.1778, 0.9616], ["Al", 0.0685, 0.8983, 0.7351], ["O", 0.9946, 0.2878, 0.7098], ["Al", 0.6097, 0.1676, 0.8911], ["O", 0.4841, 0.1495, 0.6999], ["Y", 0.4772, 0.5704, 0.6962], ["O", 0.7768, 0.2728, 0.9105], ["Al", 0.441, 0.7717, 0.7474], ["O", 0.3715, 0.1731, 0.9625], ["O", 0.3777, 0.7033, 0.663], ["O", 0.746, 0.2348, 0.7138], ["O", 0.9695, 0.6453, 0.7768], ["Al", 0.9964, 0.3248, 0.6719], ["O", 0.9846, 0.0008, 0.8036], ["Al", 0.0281, 0.8017, 0.8436], ["O", 0.6545, 0.8074, 0.6635], ["O", 0.4497, 0.8458, 0.7116], ["Al", 0.0403, 0.8904, 0.9386], ["O", 0.0751, 0.0028, 0.8624], ["Al", 0.1044, 0.4019, 0.8314], ["Al", 0.3411, 0.0223, 0.9417], ["O", 0.9597, 0.4673, 0.957], ["O", 0.4608, 0.8298, 0.904], ["O", 0.4488, 0.4632, 0.9617], ["Al", 0.0541, 0.13, 0.8351], ["Y", 0.3867, 0.0171, 0.7379], ["O", 0.1992, 0.023, 0.7594], ["Al", 0.9504, 0.5343, 0.8046], ["O", 0.8983, 0.7065, 0.9587], ["O", 0.4831, 0.9238, 0.769], ["O", 0.5464, 0.6908, 0.7402], ["O", 0.2248, 0.5885, 0.8496], ["Al", 0.5293, 0.8592, 0.6769], ["O", 0.947, 0.56, 0.707], ["Al", 0.4767, 0.8215, 0.9415], ["Y", 0.7032, 0.552, 0.8361], ["Al", 0.1434, 0.1439, 0.6742], ["O", 0.1347, 0.3033, 0.8593], ["O", 0.0215, 0.261, 0.9165], ["O", 0.0789, 0.4876, 0.7992], ["Al", 0.4702, 0.2716, 0.8601], ["O", 0.6503, 0.3263, 0.8706], ["Y", 0.5201, 0.348, 0.9315], ["Al", 0.3189, 0.4911, 0.9473], ["O", 0.2747, 0.4511, 0.8128], ["Al", 0.3918, 0.6423, 0.8317], ["O", 0.682, 0.8599, 0.7881], ["O", 0.171, 0.3399, 0.9633], ["Al", 0.9068, 0.3102, 0.9354], ["O", 0.6897, 0.1193, 0.8087], ["O", 0.7031, 0.6341, 0.7922], ["O", 0.8227, 0.216, 0.6593], ["Al", 0.1176, 0.6401, 0.8679], ["O", 0.0633, 0.4947, 0.6599], ["O", 0.1124, 0.7627, 0.6623], ["Al", 0.5431, 0.3794, 0.7498], ["O", 0.983, 0.2338, 0.8131], ["O", 0.9027, 0.3383, 0.8524], ["O", 0.9894, 0.9985, 0.6592], ["Al", 0.8382, 0.8784, 0.6815], ["Al", 0.4707, 0.2895, 0.6803], ["O", 0.0498, 0.4977, 0.8937], ["O", 0.4842, 0.448, 0.66], ["Al", 0.1311, 0.3903, 0.8909], ["Al", 0.22, 0.9924, 0.878], ["O", 0.5563, 0.012, 0.6598], ["Al", 0.8797, 0.912, 0.8731], ["O", 0.1817, 0.8418, 0.7209], ["O", 0.6424, 0.8284, 0.9532], ["O", 0.4565, 0.4429, 0.7733], ["Al", 0.9733, 0.2739, 0.7758], ["O", 0.6256, 0.3077, 0.6598], ["O", 0.8815, 0.1058, 0.7576], ["O", 0.9508, 0.8399, 0.7043], ["O", 0.3501, 0.6573, 0.9595], ["O", 0.2, 0.0007, 0.9164], ["Al", 0.7128, 0.7763, 0.9201], ["Al", 0.8373, 0.135, 0.721], ["Al", 0.1506, 0.0145, 0.7964], ["Y", 0.1993, 0.6602, 0.6996], ["O", 0.2615, 0.6447, 0.7483], ["O", 0.4797, 0.3824, 0.7142], ["O", 0.8387, 0.5391, 0.9046], ["O", 0.4486, 0.948, 0.96], ["Al", 0.1631, 0.3216, 0.7226], ["Al", 0.3585, 0.3523, 0.8056], ["O", 0.0268, 0.0261, 0.9607], ["Al", 0.8288, 0.6539, 0.7655], ["O", 0.9765, 0.6103, 0.8417]]}, "definitions": "The barrier for holes is the channel's valence edge less the insulator's, and that for electrons is the insulator's conduction edge less the channel's. By our own rule, the glass's valence edge passes over one filled level for every 20 anions, which in oxides usually puts it 0.2 to 0.7 eV under the highest, and with nitrogen can put it further. Its conduction edge passes over up to as many empty levels that are spread over fewer than ten atoms.", "run_times": ["r²SCAN and HSE06 on the channel's crystal (4 atoms): 11 s on 16 vCPUs (Intel Xeon).", "melt, quench and vibrations of the glass with PET-MAD, 6 runs (120 atoms): 1,290 to 1,602 s each on 4 vCPUs (Intel Xeon).", "r²SCAN relaxation of the glass in the DFT code, 6 runs (120 atoms): 128 to 296 s each on 16 vCPUs (AMD EPYC, Intel Xeon).", "levels of the glass in the DFT code, once with HSE06 and twice with dielectric-dependent PBE0, 6 runs (120 atoms): 147 to 430 s each on 16 vCPUs (AMD EPYC, Intel Xeon).", "melt and quench of the insulator on the channel with PET-MAD, 10 runs (302 atoms): 955 to 2,778 s each on 16 vCPUs (AMD EPYC, Intel Xeon).", "r²SCAN relaxation of the stack in the DFT code, 10 runs (392 atoms): 277 to 527 s each on 16 vCPUs (AMD EPYC, Intel Xeon)."]}